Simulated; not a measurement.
{"fragment": "cyclo[C(CH2CH3)CH2CH2CH2CH]", "formula": "C7H12", "face": "Rh(111)", "about": "Part of a network of reactions for the thermal atomic layer deposition of Rh on itself. The slab was cut from the crystal at rev-vdW-DF2's lattice (a = 3.811 Å), and is 6.6 Å thick, with its lowest 50% of atoms held. In rev-vdW-DF2's tests of this slab with Cl, CO and an adatom, a finer k-mesh than the energies' moved an energy of adsorption by up to 0.01 eV (0.6%), a wider cell (where the site was the same) by 0.04 eV (2.1%), and more held layers by 0.06 eV (3.0%), where the percentages are of those energies' mean size. The clean slab has no moment in rev-vdW-DF2, but r²SCAN+rVV10 has a magnetic state that is 3 meV an atom lower, which isn't used.", "method": "Plane-wave PAW DFT. rev-vdW-DF2 made the structures and vibrations, from starts that learned potentials proposed, and r²SCAN+rVV10, optB88-vdW and RPBE are single points on those structures. optB88-vdW is close kin to rev-vdW-DF2, so their agreement shows little, and RPBE has no dispersion, so it binds large fragments too weakly. A star marks what is adsorbed. Each fragment is alone in its cell on a clean face, where a film that grows is crowded and rough. Energies are electronic, with no zero-point energy unless they say so. The slab is Rh64, with its lowest 32 atoms held, in a cell of 1.01 nm² by 25 Å, with a dipole correction. Its k-mesh is 2×2 shifted for structures and 3×3 shifted for energies, which are extrapolated from a Gaussian smearing of 0.2 eV. Each energy had a search for lower electronic states. rev-vdW-DF2's also tested for a magnet, and the other methods have spin only where it found one. Free molecules and solids were relaxed in rev-vdW-DF2 too, in cells and meshes of their own, and each method has one cutoff for them and the slab. Atoms count as bonded within 1.22 times the sum of their covalent radii plus 0.1 Å, and hollows of different stacking aren't told apart. Wavenumbers are with the slab held still, so by the reduced mass the stretch of a bond to one of its atoms is too low, by up to about half where that atom is much the lighter.", "search": "The learned potential PET-MAD relaxed 112 starts, which were made by docking it at random sites. It then tried 96 changes to the lowest. Another learned potential relaxed 144 more starts. DFT relaxed 4 of the proposed structures.", "known_errors": ["Against 9 binding energies of H, O and small molecules on Ru, Rh and Ir, derived from measurements, the mean absolute error was 0.33 eV (29% of the mean size) in rev-vdW-DF2, 0.49 (43%) in r²SCAN+rVV10, 0.33 (29%) in optB88-vdW and 0.29 (25%) in RPBE. In rev-vdW-DF2, all of them were too strong. RPBE's error is mostly that of NH₃ and two alkanes, which it binds too weakly or not at all. In rev-vdW-DF2, 7 differences between them of over 0.2 eV (0.61 on average) were 25% off, and 100% had the right sign. So rev-vdW-DF2 missed our pass mark (0.2 eV and 25%, with differences under 50% off and 85% right in sign). Trends between faces are barely tested. No measured case had a halogen, a precursor or a large ligand, or was on Mo or a compound.", "A random 75 early fragments were searched again, about three times as hard and from another seed. In rev-vdW-DF2 that found a state over 0.1 eV lower (3% of a mean formation energy) in 6 of them, by at most 0.8 eV. The larger ones among them had had about 50 to 65 starts on PET-MAD, where later ones have 112."], "adsorption_energy_eV": {"reaction": "cyclo[C(CH2CH3)CH2CH2CH2CH](g) → cyclo[C(CH2CH3)CH2CH2CH2CH]*", "rev-vdW-DF2": -1.43, "r²SCAN+rVV10": -1.82, "optB88-vdW": -1.43, "RPBE": 0.39, "range": "2.21 eV, 174% of their mean size (0.39 eV without RPBE)", "signs": "differ, but only by RPBE's"}, "formation_energy_eV": {"reaction": "7 CH4(g) → cyclo[C(CH2CH3)CH2CH2CH2CH]* + 8 H2(g)", "rev-vdW-DF2": 4.45, "r²SCAN+rVV10": 4.84, "optB88-vdW": 4.45, "RPBE": 7.18, "range": "2.73 eV, 52% of their mean size (0.39 eV without RPBE)", "signs": "agree"}, "desorption": {"about": "Whole, by detailed balance with an ideal gas, assuming that every collision sticks with no barrier, on 15 sites a nm². It may react sooner. The adsorbate's atoms vibrate harmonically on a rigid slab, with imaginary modes and those under 50 cm⁻¹ raised to that, which understates the entropy of what is loosely bound.", "°C": [200, 300, 400], "rev-vdW-DF2_zero_point_change_on_adsorbing_eV": -0.08, "free_energy_of_adsorption_at_10_Pa_eV": {"rev-vdW-DF2": [-0.12, 0.16, 0.44], "r²SCAN+rVV10": [-0.52, -0.23, 0.05], "optB88-vdW": [-0.12, 0.16, 0.44]}, "log10_rate_constant_per_s": {"rev-vdW-DF2": [2.6, 5.3, 7.1], "r²SCAN+rVV10": [-1.6, 1.8, 4.2], "optB88-vdW": [2.6, 5.3, 7.1], "range": [4.2, 3.5, 2.9]}, "unbound_at_this_structure_or_too_weakly_bound_for_a_rate_in": ["RPBE"]}, "in_rev-vdW-DF2": {"bonded": "C to 1 Rh (×2)", "bonds_to_the_slab_Å": {"C8–Rh(s)": [2.19], "C9–Rh(s)": [2.18]}, "own_bonds_Å": {"C1–C5": 1.52, "C5–C8": 1.51, "C8–C9": 1.44, "C9–C11": 1.52, "C11–C14": 1.53, "C8–C17": 1.53, "C14–C17": 1.53}, "bader_charge_e": -0.03, "bader_charges_e": {"C1": 0.01, "C5": 0.05, "C8": -0.06, "C9": -0.13, "C11": 0.02, "C14": 0.03, "C17": 0.03}, "work_function_eV": {"clean": 5.43, "with_it": 4.24}, "d_band_centre_of_the_bonded_atoms_when_clean_eV": -1.77, "largest_move_of_a_slab_atom_Å": 0.28, "wavenumbers_cm-1": "42 60 81 130 158 167 188 216 245 262 337 410 457 569 612 728 768 807 830 885 899 944 950 986 1020 1025 1046 1077 1093 1158 1176 1185 1220 1238 1244 1270 1292 1355 1358 1376 1393 1396 1405 1418 1429 2696 2703 2754 2764 2823 2865 2882 2894 2940 2965 2992 3016", "poses_and_their_eV_above_it_on_the_structures_mesh": [["C to 1 Rh (×2)", 0.0], ["C to 1 Rh (×2)", 0.12]], "structure_Å": "C1 0.00 0.00 3.13; H2 -0.25 1.03 3.43; H3 0.60 0.08 2.19; H4 0.67 -0.44 3.88; C5 -1.25 -0.84 2.93; H6 -1.97 -0.31 2.26; H7 -1.78 -0.93 3.90; C8 -1.02 -2.25 2.44; C9 -2.13 -3.10 2.11; H10 -3.16 -2.67 2.17; C11 -1.93 -4.48 2.73; H12 -2.52 -4.52 3.66; H13 -2.29 -5.36 2.14; C14 -0.42 -4.54 3.02; H15 -0.18 -5.18 3.88; H16 0.11 -5.00 2.15; C17 0.01 -3.08 3.19; H18 -0.04 -2.79 4.26; H19 1.05 -2.90 2.86; Rh(s) -1.05 -2.62 0.28"}, "run_times": ["a search for a fragment's poses with the learned potential PET-MAD (83 atoms): 648 s on 16 vCPUs (AMD EPYC).", "relaxations with a learned potential, and not DFT (83 atoms): 21 s on one shared H100.", "rev-vdW-DF2 relaxation of a slab, 5 runs (64 to 83 atoms): 27 to 319 s each on 16 vCPUs (AMD EPYC, Intel Xeon).", "rev-vdW-DF2 single point on a slab, with a search for lower electronic states, 3 runs (64 to 83 atoms): 18 to 569 s each on 16 vCPUs (AMD EPYC, Intel Xeon).", "r²SCAN+rVV10 single point on a slab, with a search for lower electronic states, 2 runs (64 to 83 atoms): 101 to 244 s each on 16 vCPUs (AMD EPYC, Intel Xeon).", "optB88-vdW single point on a slab, with a search for lower electronic states, 2 runs (64 to 83 atoms): 40 to 56 s each on 16 vCPUs (AMD EPYC).", "RPBE single point on a slab, with a search for lower electronic states, 2 runs (64 to 83 atoms): 29 to 375 s each on 16 vCPUs (AMD EPYC, Intel Xeon).", "rev-vdW-DF2 force constants of an adsorbate by finite differences in the DFT code, 4 runs (83 atoms): 309 to 1,680 s each on 16 vCPUs (AMD EPYC, Intel Xeon)."]}